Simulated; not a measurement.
{"formula": "Zr4V3Mn5", "space_group": "Amm2", "property": "electric field gradients and quadrupole couplings", "method": {"name": "r²SCAN", "program": "dft", "known_error": "In our tests on 74 crystals, none a known magnet or with a U, 83 quadrupole couplings lay typically 10% from the measured ones, but small ones can be far off, and in four salts with nearly degenerate d orbitals Fe's Mössbauer splittings were mostly 1.6 to 3 times too large."}, "notes": ["The gradients are for atoms at rest. Vzz is the tensor's principal value of largest size. A coupling is the size of eQVzz/h, for the isotope's tabulated quadrupole moment Q (Stone, IAEA, INDC(NDS)-0833, 2021). A site's number counts its element's sites in the structure's order.", "The gradients are those of the magnetic state, whose order, uneven filling of the orbitals or slight distortion can give a site a gradient or an asymmetry that the structure's symmetry forbids. Where it makes a site's atoms differ, the largest is given. An NQR line leaves out the hyperfine field of that order, which would split it.", "The remaining notes are on the crystal's structure and ground state.", "r²SCAN can give a metal moments that are too large, or that the real one lacks, and can choose the wrong order."], "caution": "Some of these results are doubtful; see the notes after them.", "values": {"sites": {"Zr1": {"Vzz_1e21_V_per_m2": 2.13, "asymmetry": 0.9, "isotope": "91Zr", "quadrupole_coupling_size_MHz": 9.06, "highest_NQR_line_MHz": 2.43}, "Zr2": {"Vzz_1e21_V_per_m2": 1.09, "asymmetry": 0.21, "isotope": "91Zr", "quadrupole_coupling_size_MHz": 4.66, "highest_NQR_line_MHz": 1.38}, "V1": {"Vzz_1e21_V_per_m2": 3.1, "asymmetry": 0.18, "Vzz_axis": "along a", "isotope": "51V", "quadrupole_coupling_size_MHz": 3.9, "highest_NQR_line_MHz": 0.833}, "V2": {"Vzz_1e21_V_per_m2": 1.41, "asymmetry": 0.18, "Vzz_axis": "at 18° to its shortest bond (to Mn)", "isotope": "51V", "quadrupole_coupling_size_MHz": 1.77, "highest_NQR_line_MHz": 0.378}, "Mn1": {"Vzz_1e21_V_per_m2": 3.8, "asymmetry": 0.53, "isotope": "55Mn", "quadrupole_coupling_size_MHz": 30.3, "highest_NQR_line_MHz": 8.66}, "Mn2": {"Vzz_1e21_V_per_m2": -1.44, "asymmetry": 0.43, "isotope": "55Mn", "quadrupole_coupling_size_MHz": 11.5, "highest_NQR_line_MHz": 3.33}, "Mn3": {"Vzz_1e21_V_per_m2": 3.12, "asymmetry": 0.91, "isotope": "55Mn", "quadrupole_coupling_size_MHz": 24.9, "highest_NQR_line_MHz": 6.68}}}, "structure": {"cell": {"a": 8.156, "b": 5.346, "c": 9.081}, "sites": [["Zr", "4c", 0.1908, 0, 0], ["Zr", "4c", 0.3146, 0, 0.3327], ["V", "2a", 0, 0, 0.4965], ["V", "4c", 0.2536, 0, 0.6679], ["Mn", "2b", 0.5, 0, 0.8359], ["Mn", "4d", 0, 0.247, 0.2516], ["Mn", "4e", 0.5, 0.247, 0.0828]], "relaxed_in": "r²SCAN", "starting_structure": "a guess, made by putting other elements into another crystal's structure, and relaxing or resizing it with learned potentials"}, "ground_state": {"method": "r²SCAN", "program": "dft", "energy_above_hull_meV_per_atom": 19, "magnetic_order": "ferrimagnetic"}, "notes_on_the_results": {"notes": ["By Löwdin's projections, V1's d orbitals hold 3.97 electrons, and dxy + dx²−y² − (dxz + dyz)/2 − dz² is 0.00, with z along the axis of Vzz; V2's d orbitals hold 3.95 electrons, and dxy + dx²−y² − (dxz + dyz)/2 − dz² is +0.04, with z along the axis of Vzz. These counts move charge from anions to cations, so they compare only between sites with like neighbours, and to about 0.03 electron. A positive imbalance makes Vzz more positive, but uneven p orbitals, which aren't counted, often outweigh it.", "At Zr1, Zr2, Mn1, Mn2 and Mn3, a coarser mesh of k-points may change the gradient by up to a quarter, or by 0.04 × 10²¹ V/m² where it is small.", "Where the asymmetry is near 1, Vzz's sign and axis say little."]}, "run_times": {"this_property": ["r²SCAN single point with electric field gradients, 2 runs (12 atoms, spin-polarised): 68 s (500 k-points) and 2.2 min (1,008 k-points) on 16 vCPUs (AMD EPYC).", "r²SCAN single point (12 atoms, 480 k-points, spin-polarised): 72 s on 16 vCPUs (AMD EPYC).", "Together these used 73 vCPU-minutes."]}}